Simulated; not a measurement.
{"formula": "NiCu3Zn4", "space_group": "P4/mmm", "property": "optical response and colour of a metal", "method": {"name": "r²SCAN", "program": "dft", "known_error": "In our tests on 21 metals, its reflectance near 633 nm missed the measured one by 4 percentage points in the median, but by 19 to 28 in copper, TiN and AuAl₂, and in an earlier test by 38 in VN."}, "notes": ["The spectrum is that of independent particles, without local fields or spin–orbit coupling. The free electrons' damping isn't calculated, but taken as 0.1 eV. The transitions between bands are smeared by 0.1 eV, and their lifetimes, which would smooth peaks and dips, are left out.", "A reflectance is a flat surface's at normal incidence, and the colour is that of its mirror reflection in daylight. They and ε are means over polarisations. The film is free-standing and has that mean ε, and the sunlight is AM1.5G. The sphere is far smaller than the wavelength, and a value for a range is a mean over photon energy. The dip is the lowest clear local minimum from 390 to 750 nm, and its place is only rough.", "r²SCAN puts the filled d bands of Cu too high, so any transitions from them begin too low, in a true metal by some tenths of an eV. These are the figures of the magnetic order that is given, and can change much with that order. The plasma energy and colour can be far off if the moments are false.", "The lowest plasmon is taken as the first energy at which ε₁ rises through zero with an ε₂ under 2, or under 5 if that zero is sharp. The strongest peak of energy loss can lie far higher. Over 8 eV ε₁ often grazes zero, so the plasmon can be many eV wide, and another zero could have counted. Its energy hasn't been tested against measurement."], "caution": "The crystal's structure or ground state is in some doubt; see the notes after the results.", "structure": {"cell": {"a": 2.69, "c": 13.529}, "sites": [["Ni", "1a", 0, 0, 0], ["Cu", "1b", 0, 0, 0.5], ["Cu", "2g", 0, 0, 0.2456], ["Zn", "2h", 0.5, 0.5, 0.118], ["Zn", "2h", 0.5, 0.5, 0.3726]], "relaxed_in": "r²SCAN", "starting_structure": "a calculated one from the Alexandria database"}, "values": {"unscreened_plasma_energy_of_free_electrons_eV": 8.14, "least_unscreened_plasma_energy_over_polarisations_eV": 7.81, "polarisation_of_plasmon_and_onset": "along c", "lowest_plasmon_eV": 11.51, "interband_onset_eV": null, "reflectance_percent": {"450 nm": 50, "550 nm": 59, "633 nm": 78, "650 nm": 80}, "permittivity_at_633_nm": {"ε1": -12, "ε2": 6.8}, "dip_in_reflectance": {"wavelength_nm": 500, "reflectance_percent": 48}, "interband_ε2": {"0.5 eV": 56, "0.75 eV": 26, "1 eV": 15, "1.25 eV": 9.6, "1.5 eV": 6.8, "2 eV": 5.9, "3 eV": 11, "5 eV": 6.2}, "plasmonic_quality_−ε1/ε2_at_633_nm": 1.8, "colour_CIELAB": {"L*": 83, "a*": 11, "b*": 11, "C*": 16}, "sunlight_absorbed_by_an_opaque_piece_percent": 23, "daylight_through_a_10_nm_film_percent": 44, "width_of_hyperbolic_range_eV": 0.0, "absorption_of_a_small_sphere_in_water_um2_per_um3": {"400 to 700 nm": 24, "700 to 1350 nm": 1.8}, "mean_interband_ε2_from_800_to_2500_nm": 19}, "ground_state": {"method": "r²SCAN", "program": "dft", "energy_above_hull_meV_per_atom": 9, "magnetic_order": "ferromagnetic", "kind_of_order_is_decided_in_this_method": false}, "notes_on_the_results": {"notes": ["The free electrons' plasma energy is 8.14 eV (7.8 across c and 8.8 along c). The plasmon is given for light polarised along c, where the crystal conducts best. With the transitions between bands, the lowest plasmon lies at 11.51 eV, where that polarisation's ε₁ rises through zero and ε₂, with the free electrons' part, is 1.5.", "Up to 8 eV, the mean ε₂ of the transitions between bands has a local peak of 11 at 2.8 eV. For light polarised along c, the ε₂ of the transitions between bands is already over 1 at 0.3 eV, the lowest energy that is looked at, so no onset is given. A clear window, in which it stays under 1 just above the plasmon, is looked for only where the plasmon lies under 5 eV.", "Between 0.5 and 5 eV, a small sphere of it in water absorbs with its most prominent peak at 2.32 eV, where its cross-section for each volume is 33 μm² per μm³ and ε is −4.2 + 6.5i for the polarisation that absorbs most. By 5 eV that cross-section has risen further, to 85. The sphere's plasmon needs ε₁ near −3.5 and a small ε₂.", "The remaining notes are on the crystal's structure and ground state.", "The magnetic order is undecided, since the lowest states are too close to rank with confidence. DFT often gives a metal weak moments that the real one lacks, so this one's may not be real."]}, "run_times": {"this_property": ["r²SCAN single point with independent-particle optics (8 atoms, 900 k-points, 450-point k-mesh for the optics, 101 bands, k·p interpolation between the k-points, spin-polarised): 2.8 min on 4 vCPUs (AMD EPYC)."]}}